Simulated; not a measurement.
{"formula": "Au7InAl2", "space_group": "I4/mmm", "property": "electric field gradients and quadrupole couplings", "method": {"name": "r²SCAN", "program": "dft", "known_error": "These runs use's own PAW data, which differ from the ground state's."}, "notes": ["The gradients are for atoms at rest. Vzz is the tensor's principal value of largest size. A coupling is the size of eQVzz/h, for the isotope's tabulated quadrupole moment Q (Stone, IAEA, INDC(NDS)-0833, 2021). A site's number counts its element's sites in the structure's order.", "Spin–orbit coupling is left out, which can move the gradients at and beside Au and In. In our tests it moved some heavy elements' by next to nothing, and Bi's in Bi₂Se₃ by over half."], "caution": "Some of these results are doubtful; see the notes after them.", "structure": {"cell": {"a": 4.341, "c": 19.502}, "sites": [["Au", "2a", 0, 0, 0], ["Au", "4d", 0, 0.5, 0.25], ["Au", "8g", 0, 0.5, 0.1018], ["In", "2b", 0, 0, 0.5], ["Al", "4e", 0, 0, 0.1744]], "relaxed_in": "r²SCAN", "starting_structure": "a calculated one from the Alexandria database"}, "values": {"sites": {"Au1": {"Vzz_1e21_V_per_m2": -6.29, "asymmetry": 0.0, "Vzz_axis": "along c", "isotope": "197Au", "quadrupole_coupling_size_MHz": 83.2, "highest_NQR_line_MHz": 41.6}, "Au2": {"Vzz_1e21_V_per_m2": -9.91, "asymmetry": 0.0, "Vzz_axis": "along c (towards a neighbouring Au)", "isotope": "197Au", "quadrupole_coupling_size_MHz": 131, "highest_NQR_line_MHz": 65.6}, "Au3": {"Vzz_1e21_V_per_m2": 6.24, "asymmetry": 0.02, "Vzz_axis": "at right angles to c", "isotope": "197Au", "quadrupole_coupling_size_MHz": 82.6, "highest_NQR_line_MHz": 41.3}, "In": {"Vzz_1e21_V_per_m2": -0.92, "asymmetry": 0.0, "isotope": "115In", "quadrupole_coupling_size_MHz": 17.2, "highest_NQR_line_MHz": 2.87}, "Al": {"Vzz_1e21_V_per_m2": 0.9, "asymmetry": 0.0, "isotope": "27Al", "quadrupole_coupling_size_MHz": 3.19, "highest_NQR_line_MHz": 0.956}}}, "ground_state": {"method": "r²SCAN", "program": "dft", "energy_above_hull_meV_per_atom": 11, "magnetic_order": "none"}, "notes_on_the_results": {"notes": ["By Löwdin's projections in the DFT code, Au1's d orbitals hold 9.72 electrons, and dxy + dx²−y² − (dxz + dyz)/2 − dz² is 0.00, with z along the axis of Vzz; Au2's d orbitals hold 9.65 electrons, and dxy + dx²−y² − (dxz + dyz)/2 − dz² is +0.02, with z along the axis of Vzz; Au3's d orbitals hold 9.68 electrons, and dxy + dx²−y² − (dxz + dyz)/2 − dz² is −0.07, with z along the axis of Vzz. These counts move charge from anions to cations, so they compare only between sites with like neighbours, and to about 0.03 electron. A positive imbalance makes Vzz more positive, but uneven p orbitals, which aren't counted, often outweigh it.", "The gradient at Au1, Au2 and Au3 is less sure than the known error says. Those of linear gold(I) were 11 to 38% too small, and those of square-planar gold(III) up to 1.9 mm/s off, most of all where the measured one is near zero.", "At In and Al, a coarser mesh of k-points may change the gradient by up to a quarter, or by 0.04 × 10²¹ V/m² where it is small."]}, "run_times": {"this_property": ["r²SCAN single point with electric field gradients (10 atoms, 2,352 k-points): 2.5 min on 4 vCPUs (Intel Xeon).", "r²SCAN single point with electric field gradients on a coarser k-mesh as a check (10 atoms, 1,125 k-points): 56 s on 4 vCPUs (Intel Xeon).", "r²SCAN single point (10 atoms, 512 k-points): 25 s on 4 vCPUs (AMD EPYC).", "Together these used 15 vCPU-minutes."]}}